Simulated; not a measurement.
{"film": "amorphous In–Ga–Zn oxide (In:Ga:Zn = 3:2:1)", "defect": "one H in an oxygen vacancy", "method": "Plane-wave PAW DFT in VASP 6.6.1, with the potentials In_d, Ga_d_GW, Zn, O and H, at 450 eV, in a periodic amorphous cell of about 72 metal atoms, made self-consistent at the one k-point (¼, ¼, ¼). Each run begins with a rough one in PBEsol, which in a charged cell gives a BRMIX warning, as it starts from neutral atoms. Every run is a single point at a structure that r²SCAN relaxed in our DFT code, in a cell that a learned potential had quenched. A defect's structure is a minimum from a search about one site. It needn't be the lowest there, nor its charge the stable one. The cell has one defect for about 100 O, and a uniform background cancels any charge. Its O are matched to the perfect film's by the least movement, which also names any vacant site, and a distance from the defect is from the nearest of that site and its H. r²SCAN and LAK are meta-GGAs, and HSE06 is a screened hybrid. A quadrupole coupling, as NMR sees it, is C_Q = eQV_zz/h, where V_zz is the largest principal value in size of the electric field gradient at the nucleus, with the atoms at rest and no spin. η is that tensor's asymmetry, from 0 to 1, and near 1 the sign of C_Q means little. Q is 2.85783 for ²H, −25.58 for ¹⁷O, 772 for ¹¹⁵In, 107 for ⁷¹Ga and 122 for ⁶⁷Zn, in mb (Pyykkö, Mol. Phys. 116, 1328, 2018), the last good to 8%. The cores are frozen, so their polarisation is left out. The atoms described are any H, any hydroxyl's O, the nearest metal to any H on metal and, where electrons are trapped, the nearby metal or pair of metals whose spheres gain most s electrons in r²SCAN. Beside an H, those must also match the metals that hold the electrons in our DFT code. If that leaves no O or no metal, the most changed one is added, which is that within 4 Å whose 1s level the defect moves most, up or down. In, Ga and Zn count as bonded to O within 2.65, 2.35 and 2.5 Å, and to H within 2.45, 2.2 and 2.25, and H to O within 1.3.", "film's_making": "The film is modelled by 8 cubic, periodic and stoichiometric cells of 174 atoms, with no surface and no hydrogen of their own. A learned potential cooled each from a melt, at 10 K/ps from 1,900 to 700 K, at no pressure. r²SCAN relaxed the cells to zero pressure, though a cube keeps a shear stress of about 1 GPa, and aged them: it put a vacancy (neutral, and +2) or a proton at each O, or a hydride beside each metal atom, relaxed, undid that and relaxed again, and kept any form that was over 0.04 eV lower with no O–O or metal–metal bond. A wider search can still find lower ones. A sputtered or ALD film isn't made so, and its structure may differ.", "known_errors": "Against PySCF's r²SCAN with all electrons in 11 small molecules, the gradients at In, Ga and Zn were on average 10 to 12% too small with the usual potentials, and 2 to 4% with semicore ones, which free the next s and p shells. With either they were about 4% too small at O, and 3% too large at H. In four cells of amorphous InGaZnO₄, semicore potentials raised In's by 10%, Ga's by 9% and Zn's by 4%. No value here is corrected for that. In five defects' cells with the usual potentials, a cutoff of 600 eV or four k-points moved an element's in r²SCAN by under 1% on average. No larger cell was tried, and no second code has repeated a film.", "lab_check": "Against seven measured couplings of Zn, Ga and O in crystalline oxides and hydroxides, r²SCAN's median miss was 20%, which misses our bar of 15%, LAK's 20% and HSE06's 18%. r²SCAN's were 20 to 26% too small at three Ga, 43% at the one Zn, and up to 17% too large at three O. With semicore potentials, which we tried afterwards, its median miss was 18%. We found none at In or H, or in a film.", "series": "Quadrupole couplings: single H atoms in oxygen vacancies in amorphous In–Ga–Zn oxide (In:Ga:Zn = 3:2:1)", "cell": {"name": "cell 5, site 109", "atoms_with_no_defect": "In36 Ga24 Zn12 O102", "side_Å": 12.98, "film's_density_g/cm³": 6.15}, "charge": "−1", "hydrogen_is": "H on metal", "metals_about_the_vacant_site_in_the_perfect_film": "InGa2Zn", "atoms_within_4_Å_of_the_defect_or_described_below,_by_their_numbers_in_this_cell,_xyz_in_Å": "the vacant site: -1.03 -0.29 -0.73; H 173: 0.00 0.00 0.00; Zn 61: 1.14 0.34 -1.20; Ga 41: -0.91 0.87 1.25; Ga 39: -1.75 0.33 -2.26; In 7: -2.44 -1.43 -0.36; O 146: -1.31 -0.99 1.67; O 96: -0.18 1.35 -2.44; O 88: 0.69 1.27 2.14; O 167: 1.76 1.94 -0.11; Zn 60: 2.26 0.29 1.33; O 111: -1.66 2.15 0.13; O 143: 2.59 -0.83 -0.36; Ga 36: 0.12 -2.09 2.04; O 94: -3.74 -0.05 0.72; O 102: 1.00 -1.09 -3.00; O 165: -1.90 -0.72 -3.84; O 106: -2.82 1.90 -2.36; O 154: 0.73 -3.13 0.66; O 79: 1.63 -1.28 2.66; Ga 38: 2.25 -2.64 -0.30; In 15: -3.75 1.96 -0.16; O 151: -2.29 -3.44 0.45; In 18: -0.92 3.25 -1.62; O 122: -1.80 1.32 2.96; In 21: 1.13 3.29 1.32; O 123: -4.11 -2.33 -1.46; Ga 45: -0.27 -1.93 -4.18; O 74: -1.17 -3.34 -3.25; O 156: 2.81 1.06 -2.58", "about_this_form": ["Its H is bonded as at charge +1, and metals nearby trap the two further electrons. Except in Ga-rich films with no In, such forms nearly always lie over their site's form at +1 in HSE06, even with the Fermi level at the conduction edge."], "nuclei": [{"nucleus": "²H of atom 173", "is": "an H on metal", "neighbours_(and_how_many_O_each_metal_has)": "Zn at 1.69 Å (5 O), Ga at 1.77 Å (4 O); nearest O at 2.34 and 2.58 Å", "C_Q_MHz": {"r²SCAN": 0.065, "LAK": 0.066, "HSE06": 0.068}, "η": {"r²SCAN": 0.17, "LAK": 0.16, "HSE06": 0.17}}, {"nucleus": "¹⁷O of atom 165", "is": "the most changed O within 4 Å", "neighbours_(and_how_many_O_each_metal_has)": "Ga at 1.91 Å (3 O), Ga at 2.06 Å (6 O), In at 2.16 Å (4 O), In at 2.29 Å (6 O)", "from_the_defect_Å": 3.27, "in_the_perfect_film": "Ga at 1.84 Å (4 O), Ga at 2.08 Å (6 O), In at 2.13 Å (4 O), In at 2.39 Å (6 O)", "moved_from_there_Å": 0.17, "in_the_perfect_film_in_r²SCAN": {"C_Q_MHz": 3.57, "η": 0.6}, "C_Q_MHz": {"r²SCAN": 2.78, "LAK": 2.65, "HSE06": 2.89}, "η": {"r²SCAN": 0.24, "LAK": 0.23, "HSE06": 0.21}}, {"nucleus": "⁶⁷Zn of atom 61", "is": "the nearest metal to an H on metal", "neighbours": "O at 2.03, 2.05, 2.07, 2.29 and 2.31 Å; H at 1.69 Å; nearest metal Zn at 2.77 Å", "from_the_defect_Å": 1.69, "in_the_perfect_film": "O at 2.02, 2.05, 2.11, 2.15 and 2.21 Å; nearest metal Ga at 2.81 Å", "moved_from_there_Å": 0.16, "in_the_perfect_film_in_r²SCAN": {"C_Q_MHz": 20.2, "η": 0.45}, "C_Q_MHz": {"r²SCAN": -7.8, "LAK": -7.8, "HSE06": -7.7}, "η": {"r²SCAN": 0.72, "LAK": 0.77, "HSE06": 0.79}}, {"nucleus": "¹¹⁵In of atom 7", "is": "a metal with a share of the trapped electrons", "neighbours": "O at 2.18, 2.18, 2.19 and 2.37 Å; nearest metal Ga at 2.68 Å", "from_the_defect_Å": 1.85, "in_the_perfect_film": "O at 2.11, 2.11, 2.14, 2.17, 2.22 and 2.44 Å; nearest metal Ga at 2.92 Å", "moved_from_there_Å": 0.47, "s_electrons_gained_in_r²SCAN": 0.13, "in_the_perfect_film_in_r²SCAN": {"C_Q_MHz": 219, "η": 0.85}, "C_Q_MHz": {"r²SCAN": -235, "LAK": -251, "HSE06": -254}, "η": {"r²SCAN": 0.34, "LAK": 0.31, "HSE06": 0.32}}, {"nucleus": "⁷¹Ga of atom 39", "is": "a metal with a share of the trapped electrons", "neighbours": "O at 1.89, 1.91 and 1.91 Å; nearest metal In at 2.68 Å", "from_the_defect_Å": 1.81, "in_the_perfect_film": "O at 1.84, 1.84, 1.85 and 1.88 Å; nearest metal Zn at 2.81 Å", "moved_from_there_Å": 0.26, "s_electrons_gained_in_r²SCAN": 0.08, "in_the_perfect_film_in_r²SCAN": {"C_Q_MHz": 9.9, "η": 0.21}, "C_Q_MHz": {"r²SCAN": -17.2, "LAK": -18.6, "HSE06": -17.5}, "η": {"r²SCAN": 0.45, "LAK": 0.43, "HSE06": 0.44}}], "other_atoms_within_4_Å": {"columns": "the atom (and its neighbours), its distance from the defect in Å, C_Q in MHz in the perfect film in r²SCAN, the same here in r²SCAN, LAK and HSE06, and η here in r²SCAN", "rows": ["Ga 41 (4 O and 1 H, was 6 O) 1.77 -14.6 -11.4 -11.5 -12.1 0.95", "O 146 (In2Ga2) 2.34 -3.01 -3.21 -3.12 -3.26 0.31", "O 96 (In2GaZn) 2.52 2.31 2.36 2.18 2.56 0.14", "O 88 (In2GaZn) 2.58 -2.19 -2.05 -1.97 -2.13 0.77", "O 167 (In2Zn2) 2.62 2.72 2.79 2.51 3.02 0.71", "Zn 60 (5 O) 2.64 -14.0 13.3 13.5 13.7 0.43", "O 111 (In2Ga) 2.66 4.65 5.22 4.96 5.42 0.61", "O 143 (InGaZn2) 2.75 2.50 2.62 2.46 2.79 0.77", "Ga 36 (4 O) 2.92 -7.5 6.1 6.1 6.4 0.92", "O 94 (In2Ga, was In2Ga2) 3.08 2.37 1.60 1.45 1.73 0.42", "O 102 (In2GaZn) 3.15 2.80 2.54 2.45 2.63 0.51", "O 106 (In3Ga) 3.27 3.05 2.74 2.57 2.82 0.36", "O 154 (Ga2Zn) 3.28 4.09 3.53 3.25 3.69 0.54", "O 79 (Ga2Zn) 3.37 4.79 4.55 4.28 4.72 0.57", "Ga 38 (4 O) 3.48 12.3 -11.5 -11.6 -12.1 0.84", "In 15 (6 O) 3.58 -173 144 144 152 0.48", "O 151 (In3Zn) 3.59 -1.80 2.43 2.23 2.58 0.48", "In 18 (6 O) 3.66 -81 -118 -117 -124 0.18", "O 122 (In3Ga) 3.71 1.89 1.47 1.42 -1.62 1.00", "In 21 (6 O, was 5 O) 3.72 273 314 312 330 0.84", "O 123 (In3) 3.76 4.94 -4.67 -4.30 -4.99 0.63", "Ga 45 (6 O) 3.90 16.0 16.3 16.5 16.8 0.79", "O 74 (In2Ga) 3.96 2.23 1.94 1.74 2.02 0.37", "O 156 (In3Zn2, was In3Zn) 3.96 1.98 1.61 1.55 1.73 0.29"]}, "run_times": ["r²SCAN ground state, with core levels and field gradients, in VASP, 2 runs (174 atoms): 596 to 859 s each on 16 vCPUs (Intel Xeon).", "LAK ground state, with core levels and field gradients, in VASP (174 atoms): 789 s on 16 vCPUs (AMD EPYC).", "HSE06 ground state, with core levels and field gradients, in VASP (174 atoms): 4,006 s on 16 vCPUs (AMD EPYC)."]}